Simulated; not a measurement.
{"material": "amorphous Al₀.₇Ti₀.₃O₁.₄₁N₀.₁₆ on 4H-SiC", "family": "amorphous insulators on GaN and silicon carbide", "design": {"channel": "4H-SiC", "host": "Al", "guest": "Ti", "share": 0.3, "nitrogen": 0.1}, "what": "one periodic stack of amorphous Al₀.₇Ti₀.₃O₁.₄₁N₀.₁₆ and 4H-SiC(0001), with two interfaces", "formula": "Al30Ti13C120H24N8O71Si120", "method": "Quenched from the melt with the learned potential PET-MAD, and partly relaxed in r²SCAN with the channel's inner planes held. The barriers use this stack's line-up, HSE06 edges for the channel, and dielectric-dependent PBE0 edges for the vibrating glass. The channel is two mirrored halves, whose backs are capped with hydrogen and face each other across a gap.", "check_against_measurements": {"summary": "Barriers for holes were compared with 18 photoemission values from three groups, mostly of simple oxides on GaN. A change of insulator within one group's values was 0.63 eV off, against 1.03 eV for predicting no change, but among the metal oxides alone it was hardly better than predicting no change. Barriers for electrons failed the same check (1.6 eV off, no better than no change), and oxynitrides, the interface's own dipole and the other properties are unchecked.", "properties": {"barrier for holes": {"bar": "missed, with an error in a change of 0.63 eV, where 0.5 was allowed and predicting no change gives 1.03", "least_change_taken_as_resolved": "0.65 eV"}}, "failed": {"barrier for electrons": "an error in a change of 1.63 eV, against a bar of 0.50 and 1.60 for predicting no change"}}, "known_limit": "Against 12 measured cases on GaN and SiC, ten of this method's conduction edges were within about 0.8 eV, as often high as low. MgO's was about 3 eV too low, and that of an oxide of Al and Ti 1.5 eV too high. So a change in the barrier for electrons between insulators was no better than predicting none.", "caveats": ["By our own rule, a cell is partly crystallised if its cations' strongest Bragg peak is over half a perfect crystal's. Glassy ones have 0.15 to 0.4 of it, and some lie between.", "The hybrid's gaps of these glasses can miss those of real films by about 2 eV either way. Silica's is 9.9 eV against a measured 8.9 (Afanas'ev and Stesmans, 2000), and MgO's barriers on GaN are 2.3 eV for holes and 0.1 for electrons, against a measured 1.2 and 2.8 (Supardan and colleagues, 2019)."], "why_null": "On GaN, this method put the conduction edge about 3 eV too low for MgO, and 1.5 eV too high for an oxide of Al and Ti, so it gives no barrier for electrons for insulators like those.", "against_photoemission": "This very pair wasn't compared. In the check's Al₂O₃ on 4H-SiC, the insulator's conduction edge over the channel's valence edge is 0.82 eV below one group's measured value, and the barrier for holes is 0.71 eV above one group's measured value. Nitrogen moves the valence edge, and this design may miss by another amount.", "quench_ps": 13.8, "partly_crystallised": false, "strongest_bragg_peak_of_the_cations": 0.217, "barriers_ev": {"electrons": null, "holes": 1.769}, "r2scan_gap_at_one_k_point_ev": 1.487, "largest_force_left_ev_angstrom": 0.204, "structure_from_learned_potential": {"lattice_angstrom": [[9.228, 5.328, 0.0], [-9.228, 5.328, 0.0], [0.0, 0.0, 44.782]], "sites_fractional": [["Si", 0.0016, 0.5067, 0.6101], ["Si", 0.1639, 0.8363, 0.6134], ["Si", 0.0043, 0.0085, 0.6132], ["Si", 0.168, 0.3392, 0.6101], ["Si", 0.3349, 0.6699, 0.6087], ["Si", 0.3323, 0.1723, 0.6139], ["Si", 0.5012, 0.5045, 0.6118], ["Si", 0.6661, 0.836, 0.6114], ["Si", 0.5056, 0.001, 0.6134], ["Si", 0.6771, 0.3387, 0.6143], ["Si", 0.832, 0.6707, 0.6111], ["Si", 0.8347, 0.1725, 0.6107], ["C", 0.168, 0.6725, 0.5973], ["C", 0.3349, 0.0036, 0.6009], ["C", 0.1686, 0.1712, 0.5975], ["C", 0.3354, 0.5023, 0.5963], ["C", 0.5016, 0.8362, 0.5966], ["C", 0.5044, 0.3364, 0.6006], ["C", 0.6662, 0.6699, 0.5975], ["C", 0.8351, 0.004, 0.5989], ["C", 0.6678, 0.17, 0.5981], ["C", 0.835, 0.5046, 0.5972], ["C", 0.0006, 0.8399, 0.5982], ["C", 0.9999, 0.3384, 0.5969], ["Si", 0.1666, 0.668, 0.5553], ["Si", 0.3334, 0.0006, 0.557], ["Si", 0.1671, 0.1669, 0.5557], ["Si", 0.3339, 0.5001, 0.555], ["Si", 0.5004, 0.8341, 0.5552], ["Si", 0.5008, 0.3335, 0.5568], ["Si", 0.6662, 0.6671, 0.5556], ["Si", 0.8338, 0.0004, 0.556], ["Si", 0.6666, 0.1673, 0.556], ["Si", 0.8332, 0.5002, 0.5555], ["Si", 0.0004, 0.835, 0.5561], ["Si", 0.9996, 0.3342, 0.5552], ["C", 0.1667, 0.5, 0.5418], ["C", 0.3333, 0.8333, 0.5418], ["C", 0.1667, 1.0, 0.5418], ["C", 0.3333, 0.3333, 0.5418], ["C", 0.5, 0.6667, 0.5418], ["C", 0.5, 0.1667, 0.5418], ["C", 0.6667, 0.5, 0.5418], ["C", 0.8333, 0.8333, 0.5418], ["C", 0.6667, 1.0, 0.5418], ["C", 0.8333, 0.3333, 0.5418], ["C", 0.0, 0.6667, 0.5418], ["C", 0.0, 0.1667, 0.5418], ["Si", 0.1667, 0.5, 0.4995], ["Si", 0.3333, 0.8333, 0.4995], ["Si", 0.1667, 1.0, 0.4995], ["Si", 0.3333, 0.3333, 0.4995], ["Si", 0.5, 0.6667, 0.4995], ["Si", 0.5, 0.1667, 0.4995], ["Si", 0.6667, 0.5, 0.4995], ["Si", 0.8333, 0.8333, 0.4995], ["Si", 0.6667, 1.0, 0.4995], ["Si", 0.8333, 0.3333, 0.4995], ["Si", 0.0, 0.6667, 0.4995], ["Si", 0.0, 0.1667, 0.4995], ["C", 0.1667, 0.6667, 0.4854], ["C", 0.3333, 0.0, 0.4854], ["C", 0.1667, 0.1667, 0.4854], ["C", 0.3333, 0.5, 0.4854], ["C", 0.5, 0.8333, 0.4854], ["C", 0.5, 0.3333, 0.4854], ["C", 0.6667, 0.6667, 0.4854], ["C", 0.8333, 0.0, 0.4854], ["C", 0.6667, 0.1667, 0.4854], ["C", 0.8333, 0.5, 0.4854], ["C", 0.0, 0.8333, 0.4854], ["C", 0.0, 0.3333, 0.4854], ["Si", 0.1667, 0.6667, 0.4433], ["Si", 0.3333, 0.0, 0.4433], ["Si", 0.1667, 0.1667, 0.4433], ["Si", 0.3333, 0.5, 0.4433], ["Si", 0.5, 0.8333, 0.4433], ["Si", 0.5, 0.3333, 0.4433], ["Si", 0.6667, 0.6667, 0.4433], ["Si", 0.8333, 0.0, 0.4433], ["Si", 0.6667, 0.1667, 0.4433], ["Si", 0.8333, 0.5, 0.4433], ["Si", 0.0, 0.8333, 0.4433], ["Si", 0.0, 0.3333, 0.4433], ["C", 1.0, 0.5, 0.4293], ["C", 0.1667, 0.8333, 0.4293], ["C", 0.0, 0.0, 0.4293], ["C", 0.1667, 0.3333, 0.4293], ["C", 0.3333, 0.6667, 0.4293], ["C", 0.3333, 0.1667, 0.4293], ["C", 0.5, 0.5, 0.4293], ["C", 0.6667, 0.8333, 0.4293], ["C", 0.5, 1.0, 0.4293], ["C", 0.6667, 0.3333, 0.4293], ["C", 0.8333, 0.6667, 0.4293], ["C", 0.8333, 0.1667, 0.4293], ["Si", 1.0, 0.5, 0.3871], ["Si", 0.1667, 0.8333, 0.3871], ["Si", 0.0, 0.0, 0.3871], ["Si", 0.1667, 0.3333, 0.3871], ["Si", 0.3333, 0.6667, 0.3871], ["Si", 0.3333, 0.1667, 0.3871], ["Si", 0.5, 0.5, 0.3871], ["Si", 0.6667, 0.8333, 0.3871], ["Si", 0.5, 1.0, 0.3871], ["Si", 0.6667, 0.3333, 0.3871], ["Si", 0.8333, 0.6667, 0.3871], ["Si", 0.8333, 0.1667, 0.3871], ["C", 0.1667, 0.6667, 0.373], ["C", 0.3333, 0.0, 0.373], ["C", 0.1667, 0.1667, 0.373], ["C", 0.3333, 0.5, 0.373], ["C", 0.5, 0.8333, 0.373], ["C", 0.5, 0.3333, 0.373], ["C", 0.6667, 0.6667, 0.373], ["C", 0.8333, 0.0, 0.373], ["C", 0.6667, 0.1667, 0.373], ["C", 0.8333, 0.5, 0.373], ["C", 0.0, 0.8333, 0.373], ["C", 0.0, 0.3333, 0.373], ["H", 0.1667, 0.6667, 0.3491], ["H", 0.3333, 0.0, 0.3491], ["H", 0.1667, 0.1667, 0.3491], ["H", 0.3333, 0.5, 0.3491], ["H", 0.5, 0.8333, 0.3491], ["H", 0.5, 0.3333, 0.3491], ["H", 0.6667, 0.6667, 0.3491], ["H", 0.8333, 0.0, 0.3491], ["H", 0.6667, 0.1667, 0.3491], ["H", 0.8333, 0.5, 0.3491], ["H", 0.0, 0.8333, 0.3491], ["H", 0.0, 0.3333, 0.3491], ["Si", 0.0013, 0.5027, 0.0025], ["Si", 0.1657, 0.8341, 0.9986], ["Si", 0.999, 0.0014, 0.9987], ["Si", 0.1733, 0.3396, 0.9985], ["Si", 0.3341, 0.6694, 0.0007], ["Si", 0.3306, 0.1687, 0.999], ["Si", 0.5032, 0.5016, 0.0012], ["Si", 0.6681, 0.8347, 0.0], ["Si", 0.5027, 0.0021, 0.9994], ["Si", 0.6665, 0.3328, 0.0015], ["Si", 0.8299, 0.6628, 0.9994], ["Si", 0.8346, 0.1746, 0.9997], ["C", 0.1682, 0.6698, 0.0143], ["C", 0.333, 0.0018, 0.0123], ["C", 0.1648, 0.168, 0.0133], ["C", 0.3365, 0.5042, 0.0141], ["C", 0.5014, 0.8341, 0.014], ["C", 0.4987, 0.3321, 0.0142], ["C", 0.6681, 0.6693, 0.0144], ["C", 0.8336, 0.0038, 0.0126], ["C", 0.6667, 0.167, 0.0146], ["C", 0.8335, 0.5, 0.0151], ["C", 0.9987, 0.8335, 0.0127], ["C", 0.0045, 0.3364, 0.0138], ["Si", 0.1671, 0.6675, 0.0565], ["Si", 0.3331, 0.0005, 0.0555], ["Si", 0.1661, 0.1667, 0.0557], ["Si", 0.3338, 0.5007, 0.0563], ["Si", 0.5004, 0.8332, 0.0563], ["Si", 0.4993, 0.3325, 0.0563], ["Si", 0.6669, 0.6674, 0.0564], ["Si", 0.8335, 0.0008, 0.0557], ["Si", 0.6666, 0.1665, 0.0564], ["Si", 0.8333, 0.5002, 0.0567], ["Si", 0.9999, 0.8335, 0.0555], ["Si", 0.001, 0.3334, 0.0562], ["C", 0.1667, 0.5, 0.0702], ["C", 0.3333, 0.8333, 0.0702], ["C", 0.1667, 1.0, 0.0702], ["C", 0.3333, 0.3333, 0.0702], ["C", 0.5, 0.6667, 0.0702], ["C", 0.5, 0.1667, 0.0702], ["C", 0.6667, 0.5, 0.0702], ["C", 0.8333, 0.8333, 0.0702], ["C", 0.6667, 1.0, 0.0702], ["C", 0.8333, 0.3333, 0.0702], ["C", 0.0, 0.6667, 0.0702], ["C", 0.0, 0.1667, 0.0702], ["Si", 0.1667, 0.5, 0.1125], ["Si", 0.3333, 0.8333, 0.1125], ["Si", 0.1667, 1.0, 0.1125], ["Si", 0.3333, 0.3333, 0.1125], ["Si", 0.5, 0.6667, 0.1125], ["Si", 0.5, 0.1667, 0.1125], ["Si", 0.6667, 0.5, 0.1125], ["Si", 0.8333, 0.8333, 0.1125], ["Si", 0.6667, 1.0, 0.1125], ["Si", 0.8333, 0.3333, 0.1125], ["Si", 0.0, 0.6667, 0.1125], ["Si", 0.0, 0.1667, 0.1125], ["C", 0.1667, 0.6667, 0.1265], ["C", 0.3333, 0.0, 0.1265], ["C", 0.1667, 0.1667, 0.1265], ["C", 0.3333, 0.5, 0.1265], ["C", 0.5, 0.8333, 0.1265], ["C", 0.5, 0.3333, 0.1265], ["C", 0.6667, 0.6667, 0.1265], ["C", 0.8333, 0.0, 0.1265], ["C", 0.6667, 0.1667, 0.1265], ["C", 0.8333, 0.5, 0.1265], ["C", 0.0, 0.8333, 0.1265], ["C", 0.0, 0.3333, 0.1265], ["Si", 0.1667, 0.6667, 0.1687], ["Si", 0.3333, 0.0, 0.1687], ["Si", 0.1667, 0.1667, 0.1687], ["Si", 0.3333, 0.5, 0.1687], ["Si", 0.5, 0.8333, 0.1687], ["Si", 0.5, 0.3333, 0.1687], ["Si", 0.6667, 0.6667, 0.1687], ["Si", 0.8333, 0.0, 0.1687], ["Si", 0.6667, 0.1667, 0.1687], ["Si", 0.8333, 0.5, 0.1687], ["Si", 0.0, 0.8333, 0.1687], ["Si", 0.0, 0.3333, 0.1687], ["C", 1.0, 0.5, 0.1826], ["C", 0.1667, 0.8333, 0.1826], ["C", 0.0, 0.0, 0.1826], ["C", 0.1667, 0.3333, 0.1826], ["C", 0.3333, 0.6667, 0.1826], ["C", 0.3333, 0.1667, 0.1826], ["C", 0.5, 0.5, 0.1826], ["C", 0.6667, 0.8333, 0.1826], ["C", 0.5, 1.0, 0.1826], ["C", 0.6667, 0.3333, 0.1826], ["C", 0.8333, 0.6667, 0.1826], ["C", 0.8333, 0.1667, 0.1826], ["Si", 1.0, 0.5, 0.2249], ["Si", 0.1667, 0.8333, 0.2249], ["Si", 0.0, 0.0, 0.2249], ["Si", 0.1667, 0.3333, 0.2249], ["Si", 0.3333, 0.6667, 0.2249], ["Si", 0.3333, 0.1667, 0.2249], ["Si", 0.5, 0.5, 0.2249], ["Si", 0.6667, 0.8333, 0.2249], ["Si", 0.5, 1.0, 0.2249], ["Si", 0.6667, 0.3333, 0.2249], ["Si", 0.8333, 0.6667, 0.2249], ["Si", 0.8333, 0.1667, 0.2249], ["C", 0.1667, 0.6667, 0.239], ["C", 0.3333, 0.0, 0.239], ["C", 0.1667, 0.1667, 0.239], ["C", 0.3333, 0.5, 0.239], ["C", 0.5, 0.8333, 0.239], ["C", 0.5, 0.3333, 0.239], ["C", 0.6667, 0.6667, 0.239], ["C", 0.8333, 0.0, 0.239], ["C", 0.6667, 0.1667, 0.239], ["C", 0.8333, 0.5, 0.239], ["C", 0.0, 0.8333, 0.239], ["C", 0.0, 0.3333, 0.239], ["H", 0.1667, 0.6667, 0.2629], ["H", 0.3333, 0.0, 0.2629], ["H", 0.1667, 0.1667, 0.2629], ["H", 0.3333, 0.5, 0.2629], ["H", 0.5, 0.8333, 0.2629], ["H", 0.5, 0.3333, 0.2629], ["H", 0.6667, 0.6667, 0.2629], ["H", 0.8333, 0.0, 0.2629], ["H", 0.6667, 0.1667, 0.2629], ["H", 0.8333, 0.5, 0.2629], ["H", 0.0, 0.8333, 0.2629], ["H", 0.0, 0.3333, 0.2629], ["O", 0.3217, 0.4021, 0.8623], ["O", 0.0113, 0.5269, 0.6478], ["Al", 0.2464, 0.9983, 0.8285], ["O", 0.3201, 0.0342, 0.9144], ["N", 0.9892, 0.2059, 0.7523], ["Ti", 0.4898, 0.2059, 0.7841], ["Al", 0.1083, 0.3289, 0.7243], ["O", 0.0374, 0.222, 0.8667], ["O", 0.352, 0.5306, 0.6909], ["O", 0.9552, 0.6534, 0.7031], ["Al", 0.4243, 0.8491, 0.8307], ["N", 0.1638, 0.2223, 0.697], ["O", 0.604, 0.6056, 0.8569], ["O", 0.4107, 0.6697, 0.8244], ["Al", 0.1562, 0.7762, 0.7838], ["Ti", 0.7148, 0.3242, 0.8809], ["Al", 0.495, 0.4418, 0.8759], ["Al", 0.4924, 0.6739, 0.6657], ["O", 0.8407, 0.2095, 0.9636], ["O", 0.2292, 0.4958, 0.7426], ["N", 0.1551, 0.3516, 0.6476], ["O", 0.5066, 0.4905, 0.9649], ["N", 0.4849, 0.7187, 0.7601], ["O", 0.3488, 0.9368, 0.8516], ["O", 0.3362, 0.6619, 0.6454], ["O", 0.8458, 0.8534, 0.8482], ["Al", 0.8327, 0.8943, 0.9354], ["O", 0.4744, 0.1149, 0.7471], ["Ti", 0.84, 0.3616, 0.9434], ["O", 0.6432, 0.1472, 0.6951], ["O", 0.741, 0.7709, 0.798], ["O", 0.8275, 0.0519, 0.6944], ["Ti", 0.3711, 0.6877, 0.7227], ["O", 0.618, 0.1567, 0.7986], ["Al", 0.1672, 0.0476, 0.6793], ["O", 0.019, 0.0355, 0.6502], ["Ti", 0.7604, 0.4925, 0.7699], ["O", 0.678, 0.3364, 0.965], ["O", 0.6507, 0.8273, 0.6481], ["Ti", 0.1674, 0.5072, 0.6693], ["O", 0.9911, 0.3462, 0.6931], ["Al", 0.6722, 0.7391, 0.7603], ["O", 0.4696, 0.3084, 0.7001], ["Ti", 0.8974, 0.7987, 0.8854], ["Al", 0.6654, 0.5421, 0.9361], ["Al", 0.5024, 0.8388, 0.9466], ["O", 0.2019, 0.667, 0.6953], ["O", 0.1433, 0.6049, 0.7905], ["O", 0.9818, 0.7047, 0.8728], ["O", 0.9994, 0.0616, 0.8044], ["Ti", 0.4828, 0.9362, 0.7634], ["O", 0.4823, 0.8233, 0.9091], ["O", 0.8443, 0.18, 0.6481], ["Ti", 0.4119, 0.0919, 0.8809], ["Ti", 0.1785, 0.8184, 0.7125], ["O", 0.8064, 0.6422, 0.9639], ["O", 0.9221, 0.3016, 0.8033], ["O", 0.3316, 0.6877, 0.9628], ["Al", 0.9178, 0.7743, 0.7275], ["O", 0.2154, 0.2205, 0.9144], ["O", 0.491, 0.4536, 0.9146], ["O", 0.3074, 0.0096, 0.6954], ["O", 0.5295, 0.9929, 0.6485], ["Al", 0.9833, 0.4837, 0.818], ["Ti", 0.6434, 0.7545, 0.8354], ["Al", 0.1611, 0.6665, 0.9454], ["Al", 0.1935, 0.2201, 0.8749], ["O", 0.7483, 0.6293, 0.7457], ["O", 0.5124, 0.9904, 0.9637], ["N", 0.797, 0.9912, 0.9054], ["O", 0.2279, 0.4129, 0.8026], ["O", 0.8309, 0.6644, 0.6469], ["O", 0.3224, 0.1378, 0.8024], ["Ti", 0.0513, 0.2365, 0.7914], ["Al", 0.9752, 0.6684, 0.665], ["O", 0.7131, 0.3452, 0.6499], ["O", 0.8849, 0.559, 0.8005], ["O", 0.131, 0.5432, 0.8473], ["O", 0.8258, 0.8761, 0.7405], ["O", 0.9922, 0.9947, 0.9615], ["O", 0.0713, 0.7936, 0.7511], ["Al", 0.1792, 0.0505, 0.9329], ["O", 0.4943, 0.5168, 0.6486], ["O", 0.5302, 0.8049, 0.6956], ["O", 0.0462, 0.9091, 0.7027], ["N", 0.5357, 0.2974, 0.87], ["Al", 0.9967, 0.178, 0.6712], ["O", 0.1617, 0.8191, 0.9619], ["Al", 0.6251, 0.9531, 0.889], ["O", 0.2336, 0.091, 0.8603], ["Al", 0.9188, 0.1721, 0.8955], ["O", 0.2029, 0.36, 0.9628], ["O", 0.0214, 0.9315, 0.9111], ["O", 0.6654, 0.8366, 0.9621], ["Al", 0.7761, 0.214, 0.7758], ["O", 0.7545, 0.7154, 0.9149], ["O", 0.8722, 0.2999, 0.9069], ["Al", 0.9298, 0.8798, 0.8124], ["Al", 0.8407, 0.0437, 0.734], ["O", 0.8694, 0.4315, 0.8552], ["O", 0.7494, 0.4451, 0.9152], ["O", 0.597, 0.8962, 0.8492], ["Al", 0.6428, 0.9789, 0.6768], ["O", 0.5739, 0.4018, 0.7829], ["O", 0.0848, 0.8558, 0.8114], ["O", 0.1354, 0.8231, 0.6498], ["O", 0.0064, 0.5114, 0.9648], ["Al", 0.4819, 0.1501, 0.7078], ["Al", 0.2672, 0.4991, 0.839], ["Al", 0.2945, 0.5784, 0.7796], ["O", 0.7007, 0.0405, 0.7569], ["Al", 0.3437, 0.3521, 0.9419], ["O", 0.1158, 0.601, 0.9104], ["Al", 0.7976, 0.2826, 0.6753], ["Al", 0.0306, 0.5696, 0.8768], ["N", 0.3336, 0.8317, 0.7364], ["Ti", 0.3499, 0.3471, 0.6794], ["O", 0.3149, 0.1777, 0.9621], ["O", 0.6082, 0.1125, 0.8848], ["O", 0.7844, 0.3535, 0.7533], ["O", 0.3119, 0.1808, 0.6505], ["N", 0.3578, 0.8848, 0.7952]]}, "structure_after_r2scan": {"lattice_angstrom": [[9.228, 5.328, 0.0], [-9.228, 5.328, 0.0], [0.0, 0.0, 44.782]], "sites_fractional": [["Si", 0.0005, 0.5022, 0.6101], ["Si", 0.1624, 0.8322, 0.6135], ["Si", 0.0024, 0.0021, 0.613], ["Si", 0.1659, 0.3338, 0.6105], ["Si", 0.3332, 0.6651, 0.6092], ["Si", 0.3303, 0.1664, 0.614], ["Si", 0.4997, 0.4991, 0.612], ["Si", 0.6637, 0.8307, 0.6117], ["Si", 0.5039, 0.9963, 0.6138], ["Si", 0.6759, 0.3338, 0.6146], ["Si", 0.8305, 0.6662, 0.6113], ["Si", 0.8329, 0.1672, 0.6108], ["C", 0.1672, 0.6688, 0.5976], ["C", 0.3338, 0.9993, 0.6011], ["C", 0.1671, 0.1666, 0.5977], ["C", 0.3339, 0.4983, 0.5966], ["C", 0.4996, 0.8319, 0.5969], ["C", 0.5029, 0.3316, 0.6009], ["C", 0.6649, 0.6657, 0.5978], ["C", 0.8335, 0.9992, 0.5991], ["C", 0.6662, 0.1656, 0.5983], ["C", 0.8336, 0.5006, 0.5975], ["C", 0.9992, 0.8351, 0.5982], ["C", 0.9983, 0.334, 0.5972], ["Si", 0.1666, 0.6676, 0.5555], ["Si", 0.3333, 0.9998, 0.557], ["Si", 0.1669, 0.1663, 0.5558], ["Si", 0.3336, 0.4993, 0.5552], ["Si", 0.5, 0.8333, 0.5554], ["Si", 0.5007, 0.3326, 0.5569], ["Si", 0.666, 0.6664, 0.5557], ["Si", 0.8333, 0.9994, 0.5561], ["Si", 0.6663, 0.1666, 0.5561], ["Si", 0.833, 0.4995, 0.5557], ["Si", 0.0001, 0.8342, 0.5561], ["Si", 0.9993, 0.3335, 0.5553], ["C", 0.1667, 0.5, 0.5418], ["C", 0.3333, 0.8333, 0.5418], ["C", 0.1667, 1.0, 0.5418], ["C", 0.3333, 0.3333, 0.5418], ["C", 0.5, 0.6667, 0.5418], ["C", 0.5, 0.1667, 0.5418], ["C", 0.6667, 0.5, 0.5418], ["C", 0.8333, 0.8333, 0.5418], ["C", 0.6667, 1.0, 0.5418], ["C", 0.8333, 0.3333, 0.5418], ["C", 0.0, 0.6667, 0.5418], ["C", 0.0, 0.1667, 0.5418], ["Si", 0.1667, 0.5, 0.4995], ["Si", 0.3333, 0.8333, 0.4995], ["Si", 0.1667, 1.0, 0.4995], ["Si", 0.3333, 0.3333, 0.4995], ["Si", 0.5, 0.6667, 0.4995], ["Si", 0.5, 0.1667, 0.4995], ["Si", 0.6667, 0.5, 0.4995], ["Si", 0.8333, 0.8333, 0.4995], ["Si", 0.6667, 1.0, 0.4995], ["Si", 0.8333, 0.3333, 0.4995], ["Si", 0.0, 0.6667, 0.4995], ["Si", 0.0, 0.1667, 0.4995], ["C", 0.1667, 0.6667, 0.4854], ["C", 0.3333, 0.0, 0.4854], ["C", 0.1667, 0.1667, 0.4854], ["C", 0.3333, 0.5, 0.4854], ["C", 0.5, 0.8333, 0.4854], ["C", 0.5, 0.3333, 0.4854], ["C", 0.6667, 0.6667, 0.4854], ["C", 0.8333, 0.0, 0.4854], ["C", 0.6667, 0.1667, 0.4854], ["C", 0.8333, 0.5, 0.4854], ["C", 0.0, 0.8333, 0.4854], ["C", 0.0, 0.3333, 0.4854], ["Si", 0.1667, 0.6667, 0.4433], ["Si", 0.3333, 0.0, 0.4433], ["Si", 0.1667, 0.1667, 0.4433], ["Si", 0.3333, 0.5, 0.4433], ["Si", 0.5, 0.8333, 0.4433], ["Si", 0.5, 0.3333, 0.4433], ["Si", 0.6667, 0.6667, 0.4433], ["Si", 0.8333, 0.0, 0.4433], ["Si", 0.6667, 0.1667, 0.4433], ["Si", 0.8333, 0.5, 0.4433], ["Si", 0.0, 0.8333, 0.4433], ["Si", 0.0, 0.3333, 0.4433], ["C", 1.0, 0.5, 0.4293], ["C", 0.1667, 0.8333, 0.4293], ["C", 0.0, 0.0, 0.4293], ["C", 0.1667, 0.3333, 0.4293], ["C", 0.3333, 0.6667, 0.4293], ["C", 0.3333, 0.1667, 0.4293], ["C", 0.5, 0.5, 0.4293], ["C", 0.6667, 0.8333, 0.4293], ["C", 0.5, 1.0, 0.4293], ["C", 0.6667, 0.3333, 0.4293], ["C", 0.8333, 0.6667, 0.4293], ["C", 0.8333, 0.1667, 0.4293], ["Si", 1.0, 0.5, 0.3871], ["Si", 0.1667, 0.8333, 0.3871], ["Si", 0.0, 0.0, 0.3871], ["Si", 0.1667, 0.3333, 0.3871], ["Si", 0.3333, 0.6667, 0.3871], ["Si", 0.3333, 0.1667, 0.3871], ["Si", 0.5, 0.5, 0.3871], ["Si", 0.6667, 0.8333, 0.3871], ["Si", 0.5, 1.0, 0.3871], ["Si", 0.6667, 0.3333, 0.3871], ["Si", 0.8333, 0.6667, 0.3871], ["Si", 0.8333, 0.1667, 0.3871], ["C", 0.1667, 0.6667, 0.373], ["C", 0.3333, 0.0, 0.373], ["C", 0.1667, 0.1667, 0.373], ["C", 0.3333, 0.5, 0.373], ["C", 0.5, 0.8333, 0.373], ["C", 0.5, 0.3333, 0.373], ["C", 0.6667, 0.6667, 0.373], ["C", 0.8333, 0.0, 0.373], ["C", 0.6667, 0.1667, 0.373], ["C", 0.8333, 0.5, 0.373], ["C", 0.0, 0.8333, 0.373], ["C", 0.0, 0.3333, 0.373], ["H", 0.1667, 0.6667, 0.3491], ["H", 0.3333, 0.0, 0.3491], ["H", 0.1667, 0.1667, 0.3491], ["H", 0.3333, 0.5, 0.3491], ["H", 0.5, 0.8333, 0.3491], ["H", 0.5, 0.3333, 0.3491], ["H", 0.6667, 0.6667, 0.3491], ["H", 0.8333, 0.0, 0.3491], ["H", 0.6667, 0.1667, 0.3491], ["H", 0.8333, 0.5, 0.3491], ["H", 0.0, 0.8333, 0.3491], ["H", 0.0, 0.3333, 0.3491], ["Si", 0.9995, 0.5003, 0.0033], ["Si", 0.1642, 0.8312, 0.9993], ["Si", 0.9993, 0.9989, 0.999], ["Si", 0.1719, 0.3351, 0.9983], ["Si", 0.3311, 0.6664, 0.0012], ["Si", 0.3298, 0.1635, 0.9998], ["Si", 0.5007, 0.4983, 0.0005], ["Si", 0.6649, 0.83, 0.0005], ["Si", 0.5022, 0.9992, 0.9991], ["Si", 0.6686, 0.3372, 0.9997], ["Si", 0.8305, 0.6675, 0.9997], ["Si", 0.8338, 0.1739, 0.9992], ["C", 0.1665, 0.6677, 0.0148], ["C", 0.3329, 0.9981, 0.0127], ["C", 0.1646, 0.1655, 0.0136], ["C", 0.3348, 0.5016, 0.0138], ["C", 0.4995, 0.8319, 0.0143], ["C", 0.4984, 0.3302, 0.0138], ["C", 0.6656, 0.6658, 0.0147], ["C", 0.8324, 0.0021, 0.012], ["C", 0.6659, 0.1686, 0.0134], ["C", 0.8331, 0.5022, 0.0147], ["C", 0.9992, 0.833, 0.0136], ["C", 0.0036, 0.334, 0.0139], ["Si", 0.1668, 0.6673, 0.0568], ["Si", 0.3332, 0.9997, 0.0556], ["Si", 0.1658, 0.1663, 0.0558], ["Si", 0.3336, 0.5003, 0.0561], ["Si", 0.5, 0.8327, 0.0563], ["Si", 0.4997, 0.3322, 0.056], ["Si", 0.6662, 0.6663, 0.0564], ["Si", 0.8334, 0.0007, 0.0555], ["Si", 0.6662, 0.167, 0.0558], ["Si", 0.8328, 0.5006, 0.0565], ["Si", 0.9999, 0.8332, 0.0559], ["Si", 0.001, 0.3328, 0.0561], ["C", 0.1667, 0.5, 0.0702], ["C", 0.3333, 0.8333, 0.0702], ["C", 0.1667, 1.0, 0.0702], ["C", 0.3333, 0.3333, 0.0702], ["C", 0.5, 0.6667, 0.0702], ["C", 0.5, 0.1667, 0.0702], ["C", 0.6667, 0.5, 0.0702], ["C", 0.8333, 0.8333, 0.0702], ["C", 0.6667, 1.0, 0.0702], ["C", 0.8333, 0.3333, 0.0702], ["C", 0.0, 0.6667, 0.0702], ["C", 0.0, 0.1667, 0.0702], ["Si", 0.1667, 0.5, 0.1125], ["Si", 0.3333, 0.8333, 0.1125], ["Si", 0.1667, 1.0, 0.1125], ["Si", 0.3333, 0.3333, 0.1125], ["Si", 0.5, 0.6667, 0.1125], ["Si", 0.5, 0.1667, 0.1125], ["Si", 0.6667, 0.5, 0.1125], ["Si", 0.8333, 0.8333, 0.1125], ["Si", 0.6667, 1.0, 0.1125], ["Si", 0.8333, 0.3333, 0.1125], ["Si", 0.0, 0.6667, 0.1125], ["Si", 0.0, 0.1667, 0.1125], ["C", 0.1667, 0.6667, 0.1265], ["C", 0.3333, 0.0, 0.1265], ["C", 0.1667, 0.1667, 0.1265], ["C", 0.3333, 0.5, 0.1265], ["C", 0.5, 0.8333, 0.1265], ["C", 0.5, 0.3333, 0.1265], ["C", 0.6667, 0.6667, 0.1265], ["C", 0.8333, 0.0, 0.1265], ["C", 0.6667, 0.1667, 0.1265], ["C", 0.8333, 0.5, 0.1265], ["C", 0.0, 0.8333, 0.1265], ["C", 0.0, 0.3333, 0.1265], ["Si", 0.1667, 0.6667, 0.1687], ["Si", 0.3333, 0.0, 0.1687], ["Si", 0.1667, 0.1667, 0.1687], ["Si", 0.3333, 0.5, 0.1687], ["Si", 0.5, 0.8333, 0.1687], ["Si", 0.5, 0.3333, 0.1687], ["Si", 0.6667, 0.6667, 0.1687], ["Si", 0.8333, 0.0, 0.1687], ["Si", 0.6667, 0.1667, 0.1687], ["Si", 0.8333, 0.5, 0.1687], ["Si", 0.0, 0.8333, 0.1687], ["Si", 0.0, 0.3333, 0.1687], ["C", 1.0, 0.5, 0.1826], ["C", 0.1667, 0.8333, 0.1826], ["C", 0.0, 0.0, 0.1826], ["C", 0.1667, 0.3333, 0.1826], ["C", 0.3333, 0.6667, 0.1826], ["C", 0.3333, 0.1667, 0.1826], ["C", 0.5, 0.5, 0.1826], ["C", 0.6667, 0.8333, 0.1826], ["C", 0.5, 1.0, 0.1826], ["C", 0.6667, 0.3333, 0.1826], ["C", 0.8333, 0.6667, 0.1826], ["C", 0.8333, 0.1667, 0.1826], ["Si", 1.0, 0.5, 0.2249], ["Si", 0.1667, 0.8333, 0.2249], ["Si", 0.0, 0.0, 0.2249], ["Si", 0.1667, 0.3333, 0.2249], ["Si", 0.3333, 0.6667, 0.2249], ["Si", 0.3333, 0.1667, 0.2249], ["Si", 0.5, 0.5, 0.2249], ["Si", 0.6667, 0.8333, 0.2249], ["Si", 0.5, 1.0, 0.2249], ["Si", 0.6667, 0.3333, 0.2249], ["Si", 0.8333, 0.6667, 0.2249], ["Si", 0.8333, 0.1667, 0.2249], ["C", 0.1667, 0.6667, 0.239], ["C", 0.3333, 0.0, 0.239], ["C", 0.1667, 0.1667, 0.239], ["C", 0.3333, 0.5, 0.239], ["C", 0.5, 0.8333, 0.239], ["C", 0.5, 0.3333, 0.239], ["C", 0.6667, 0.6667, 0.239], ["C", 0.8333, 0.0, 0.239], ["C", 0.6667, 0.1667, 0.239], ["C", 0.8333, 0.5, 0.239], ["C", 0.0, 0.8333, 0.239], ["C", 0.0, 0.3333, 0.239], ["H", 0.1667, 0.6667, 0.2629], ["H", 0.3333, 0.0, 0.2629], ["H", 0.1667, 0.1667, 0.2629], ["H", 0.3333, 0.5, 0.2629], ["H", 0.5, 0.8333, 0.2629], ["H", 0.5, 0.3333, 0.2629], ["H", 0.6667, 0.6667, 0.2629], ["H", 0.8333, 0.0, 0.2629], ["H", 0.6667, 0.1667, 0.2629], ["H", 0.8333, 0.5, 0.2629], ["H", 0.0, 0.8333, 0.2629], ["H", 0.0, 0.3333, 0.2629], ["O", 0.31, 0.3543, 0.8632], ["O", 0.0132, 0.5215, 0.648], ["Al", 0.2478, 0.9563, 0.8288], ["O", 0.31, 0.9997, 0.9164], ["N", 0.9814, 0.1748, 0.7518], ["Ti", 0.4875, 0.1796, 0.7856], ["Al", 0.0995, 0.3058, 0.7242], ["O", 0.0216, 0.162, 0.8672], ["O", 0.3467, 0.5141, 0.6912], ["O", 0.9502, 0.6351, 0.7029], ["Al", 0.4139, 0.8041, 0.8323], ["N", 0.1582, 0.203, 0.6971], ["O", 0.5908, 0.5554, 0.8563], ["O", 0.3985, 0.6265, 0.8253], ["Al", 0.1415, 0.7365, 0.7852], ["Ti", 0.7056, 0.2759, 0.8796], ["Al", 0.4851, 0.3943, 0.8765], ["Al", 0.4867, 0.6602, 0.6659], ["O", 0.8402, 0.2132, 0.9633], ["O", 0.2222, 0.4698, 0.7429], ["N", 0.1504, 0.3382, 0.6483], ["O", 0.5019, 0.4801, 0.9642], ["N", 0.4756, 0.6884, 0.7615], ["O", 0.3401, 0.8894, 0.8541], ["O", 0.3315, 0.651, 0.646], ["O", 0.8353, 0.8106, 0.8494], ["Al", 0.8254, 0.8369, 0.9384], ["O", 0.4661, 0.0924, 0.7483], ["Ti", 0.8652, 0.3633, 0.9389], ["O", 0.6392, 0.1335, 0.6959], ["O", 0.7341, 0.737, 0.7987], ["O", 0.8212, 0.0325, 0.6939], ["Ti", 0.3657, 0.6654, 0.7236], ["O", 0.607, 0.1142, 0.7987], ["Al", 0.1608, 0.0254, 0.6792], ["O", 0.0153, 0.0215, 0.6503], ["Ti", 0.7579, 0.4662, 0.7713], ["O", 0.6911, 0.366, 0.9631], ["O", 0.6442, 0.8177, 0.6485], ["Ti", 0.1632, 0.4943, 0.6695], ["O", 0.9866, 0.33, 0.6936], ["Al", 0.664, 0.7094, 0.7608], ["O", 0.4623, 0.2901, 0.7013], ["Ti", 0.8873, 0.7529, 0.8864], ["Al", 0.6538, 0.4968, 0.9381], ["Al", 0.5001, 0.827, 0.9475], ["O", 0.1974, 0.6482, 0.6971], ["O", 0.1374, 0.5688, 0.7921], ["O", 0.9756, 0.664, 0.8724], ["O", 0.9844, 0.0237, 0.804], ["Ti", 0.4734, 0.9084, 0.766], ["O", 0.4689, 0.7947, 0.9104], ["O", 0.8414, 0.17, 0.6483], ["Ti", 0.4029, 0.0457, 0.8829], ["Ti", 0.1748, 0.8002, 0.7139], ["O", 0.8097, 0.6694, 0.9632], ["O", 0.9131, 0.2648, 0.8032], ["O", 0.3238, 0.6819, 0.9634], ["Al", 0.9104, 0.7481, 0.7279], ["O", 0.1937, 0.1756, 0.9154], ["O", 0.4795, 0.3992, 0.9155], ["O", 0.3034, 0.9915, 0.6964], ["O", 0.5266, 0.9854, 0.6489], ["Al", 0.9778, 0.4466, 0.8182], ["Ti", 0.6357, 0.7104, 0.8363], ["Al", 0.1546, 0.6583, 0.9459], ["Al", 0.1822, 0.1709, 0.8755], ["O", 0.7421, 0.6001, 0.7466], ["O", 0.5119, 0.982, 0.9635], ["N", 0.7882, 0.9446, 0.9087], ["O", 0.2198, 0.3737, 0.8026], ["O", 0.8295, 0.6589, 0.6472], ["O", 0.3223, 0.1062, 0.8049], ["Ti", 0.042, 0.1998, 0.7908], ["Al", 0.9725, 0.6595, 0.6648], ["O", 0.7131, 0.3373, 0.6502], ["O", 0.8876, 0.5329, 0.8011], ["O", 0.1205, 0.4951, 0.8494], ["O", 0.8134, 0.8454, 0.74], ["O", 0.9949, 0.9809, 0.9621], ["O", 0.0623, 0.7622, 0.7522], ["Al", 0.1642, 0.0083, 0.936], ["O", 0.4917, 0.5067, 0.6489], ["O", 0.5231, 0.7877, 0.6965], ["O", 0.0447, 0.8916, 0.7049], ["N", 0.5254, 0.2488, 0.8703], ["Al", 0.9919, 0.163, 0.6709], ["O", 0.157, 0.8161, 0.9621], ["Al", 0.6207, 0.9104, 0.8902], ["O", 0.228, 0.0447, 0.8615], ["Al", 0.9161, 0.1247, 0.8981], ["O", 0.1985, 0.3443, 0.9625], ["O", 0.0052, 0.8733, 0.9151], ["O", 0.6551, 0.8178, 0.9631], ["Al", 0.767, 0.18, 0.776], ["O", 0.7354, 0.659, 0.9128], ["O", 0.8811, 0.2675, 0.9055], ["Al", 0.9227, 0.8456, 0.8138], ["Al", 0.8305, 0.0141, 0.7331], ["O", 0.8579, 0.3904, 0.8538], ["O", 0.7512, 0.4092, 0.9119], ["O", 0.5867, 0.8492, 0.8508], ["Al", 0.6363, 0.9617, 0.6765], ["O", 0.5763, 0.3767, 0.7869], ["O", 0.0776, 0.8227, 0.8127], ["O", 0.132, 0.8191, 0.6502], ["O", 0.0074, 0.5112, 0.9663], ["Al", 0.4764, 0.132, 0.7089], ["Al", 0.2581, 0.4536, 0.8395], ["Al", 0.2877, 0.543, 0.7803], ["O", 0.6911, 0.0094, 0.7566], ["Al", 0.3287, 0.3178, 0.9418], ["O", 0.073, 0.5511, 0.9144], ["Al", 0.7907, 0.2675, 0.6753], ["Al", 0.0124, 0.5211, 0.8773], ["N", 0.3282, 0.8095, 0.7382], ["Ti", 0.3439, 0.3286, 0.6799], ["O", 0.311, 0.1585, 0.9629], ["O", 0.6041, 0.0708, 0.8857], ["O", 0.7747, 0.323, 0.7549], ["O", 0.308, 0.167, 0.651], ["N", 0.3442, 0.8499, 0.798]]}, "definitions": "The barrier for holes is the channel's valence edge less the insulator's, and that for electrons is the insulator's conduction edge less the channel's. By our own rule, the glass's valence edge passes over one filled level for every 20 anions, which in oxides usually puts it 0.2 to 0.7 eV under the highest, and with nitrogen can put it further. Its conduction edge passes over up to as many empty levels that are spread over fewer than ten atoms.", "run_times": ["r²SCAN and HSE06 on the channel's crystal (8 atoms): 8 s on 16 vCPUs (Intel Xeon).", "melt, quench and vibrations of the glass with PET-MAD, 6 runs (121 atoms): 2,040 to 2,513 s each on 4 vCPUs (AMD EPYC).", "r²SCAN relaxation of the glass in the DFT code, 6 runs (121 atoms): 172 to 491 s each on 16 vCPUs (AMD EPYC, Intel Xeon).", "levels of the glass in the DFT code, once with HSE06 and twice with dielectric-dependent PBE0, 6 runs (121 atoms): 249 to 931 s each on 16 vCPUs (AMD EPYC, Intel Xeon).", "melt and quench of the insulator on the channel with PET-MAD, 10 runs (290 atoms): 516 to 2,586 s each on 16 vCPUs (AMD EPYC, Intel Xeon).", "r²SCAN relaxation of the stack in the DFT code, 10 runs (386 atoms): 250 to 949 s each on 16 vCPUs (Intel Xeon)."]}